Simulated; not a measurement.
{"material": "amorphous SiO₂/largely crystalline HfO₂ with an oxide layer of 50% Ca and 50% Pb", "family": "dipole layers between amorphous silica and largely crystalline hafnia", "design": {"dopant": "Ca", "codopant": "Pb", "share": 50}, "added_cations_1e14_per_cm2": {"Ca": 3.63, "Pb": 3.63}, "method": "Learned potentials made this structure. NEP89 quenched the two films, and PET-MAD relaxed them, and then, with every mass set to 25 u, melted the middle of the stack at 5000 K, held it at 3200 K for 4.5 ps, cooled it to 1400 K in 9 ps and then to 100 K, and relaxed it. r²SCAN at 500 eV (PAW, Γ point, dipole correction) then relaxed it for up to 12 steps, towards 0.12 eV/Å. Atoms tagged 0 stayed where the potentials put them, and those tagged 2 moved as one body. The undoped stacks' and crystalline oxides' values were calculated beforehand in the DFT code, with the same PAW files. A threshold shift is the vacuum step of a blank, which is the same stack with a layer of HfO₂, less this stack's.", "check_against_measurements": "This method missed its check: for six elements, differences between mean shifts were 0.32 V off, where 0.25 was allowed and predicting no change gives 0.44. That supports a large change's direction, and not its size. The other quantities are unchecked. No measured shift was compared for Ca. No measured shift was compared for Pb.", "limits": "There is no silicon channel, gate metal or fixed charge, and the layer was put at the interface by hand. The potentials have no explicit long-range electrostatics. PET-MAD's energies favour large dipoles more than r²SCAN's do, so it probably exaggerates differences between layers. The slab's free faces can set its gap. The melt's height is fixed by an assumed volume for each oxide, which the added thickness mostly repeats.", "note": "This is one small glass. Its step scatters from glass to glass by 0.6 to 1.2 V, depending on the layer, so only the mean of many is a prediction. A state's shares are as the DFT code divides it among the atoms, and another division would give other shares.", "zero_of_the_shifts": "The blank only adds HfO₂ to HfO₂, which should shift nothing, yet its vacuum step lies 0.26 ± 0.05 V from that of the stack with no layer, for an unknown cause. So the zero of these shifts is unsure by about that much, and those from the blank were mostly more negative than the measured ones.", "threshold_shift_of_all_cells_V": {"mean": -0.841, "standard_error": 0.073, "cells": 128, "mean_from_the_stack_with_no_layer": -0.576}, "r2SCAN": {"vacuum_step_hafnia_less_silica_eV": -1.362, "slab_gap_eV": 3.77, "highest_filled_state_shares": {"Si": 0.01, "O": 0.72, "Hf": 0.05, "Ca": 0.0, "Pb": 0.22}, "lowest_empty_state_shares": {"Si": 0.03, "O": 0.43, "Hf": 0.02, "Ca": 0.01, "Pb": 0.51}, "threshold_shift_V": -0.571, "largest_force_left_eV_per_angstrom": 0.078, "dopants": {"Ca": {"effective_coordination_number": 5.03, "oxygen_bond_angstrom": 2.352, "share_of_its_oxygens_on_Si": 0.4, "share_of_its_oxygens_on_Hf": 0.75}, "Pb": {"effective_coordination_number": 2.8, "oxygen_bond_angstrom": 2.317, "share_of_its_oxygens_on_Si": 0.45, "share_of_its_oxygens_on_Hf": 0.55}}, "Si_O_Si_bridges": 42, "oxygens_on_one_Si": 12, "O_O_bonds": 0}, "structure_from_the_learned_potentials": {"cell_angstrom": [10.5, 10.5, 29.0], "elements": "Si O O O O Si Si O O O Si O Si O O Si Si O Si Si O O O O O O O Si O O Si O O O O O O O Si O Si Si O O Si O Si O O O O Si O O O O Si O O O Si O O Si O O Si O O Si Si Si O Hf Hf O O O O O O O O Hf O Hf O O O O O Hf O Hf O Hf O O O O O Hf Hf O O Hf Hf O O O O O Hf Hf O O O O Hf Hf O O O O Hf Hf O O O O Hf Hf O O Hf Hf O Hf Hf O O O Hf O O O Ca O Ca Pb Pb O O O O Ca O Ca Pb Pb", "tags": "0000010110110111001010101011001011000011011001010110110111100001101001002212221211111122212121211221211122121112221111221221121112222221122122111111111111111111", "positions_angstrom": [[2.89, 8.423, 5.787], [7.888, 6.806, 6.135], [8.286, 2.009, 7.113], [9.665, 8.575, 5.639], [4.387, 8.602, 5.211], [6.122, 0.694, 14.188], [6.776, 9.222, 8.668], [4.376, 3.939, 9.357], [0.104, 5.122, 15.116], [8.072, 8.752, 7.804], [0.759, 2.838, 12.582], [10.248, 5.645, 10.67], [1.938, 3.24, 6.854], [6.742, 10.394, 9.787], [8.457, 5.297, 13.555], [8.984, 5.083, 9.821], [1.843, 8.073, 8.328], [3.144, 2.26, 6.374], [7.472, 6.618, 13.726], [1.388, 6.0, 6.328], [5.958, 6.07, 14.071], [4.971, 0.527, 5.621], [3.49, 8.826, 12.107], [1.742, 9.541, 5.429], [9.156, 3.473, 9.696], [8.966, 5.626, 8.323], [5.207, 6.291, 11.297], [9.445, 4.269, 14.347], [0.643, 9.047, 7.787], [0.4, 2.81, 6.55], [9.764, 2.017, 10.01], [2.182, 4.626, 6.091], [7.385, 7.434, 12.284], [1.252, 4.379, 12.51], [7.006, 9.18, 5.376], [5.868, 2.868, 6.066], [1.496, 6.551, 7.86], [10.315, 5.756, 6.031], [2.037, 8.394, 11.526], [6.567, 7.918, 9.679], [8.16, 8.385, 6.21], [7.004, 0.959, 10.988], [6.713, 0.688, 12.582], [10.125, 0.452, 6.159], [8.85, 5.644, 6.7], [2.93, 2.487, 10.847], [0.329, 9.528, 6.249], [2.078, 8.261, 9.894], [4.987, 1.571, 8.125], [8.594, 1.208, 10.807], [1.541, 6.949, 12.103], [9.874, 1.693, 7.131], [0.395, 2.152, 11.145], [5.994, 2.184, 10.59], [2.157, 7.042, 5.351], [7.615, 5.557, 10.514], [6.658, 6.843, 10.896], [2.366, 5.128, 10.379], [1.089, 9.624, 11.98], [5.635, 9.435, 7.541], [4.702, 1.822, 6.532], [6.578, 3.609, 8.427], [3.113, 8.473, 7.404], [1.19, 5.547, 11.385], [1.644, 1.799, 13.437], [1.97, 3.516, 8.439], [2.842, 3.68, 9.804], [10.328, 1.296, 8.615], [8.047, 4.34, 6.236], [5.442, 2.766, 9.164], [7.188, 3.207, 6.957], [5.518, 9.542, 5.928], [3.442, 2.142, 21.961], [10.441, 0.672, 23.354], [7.654, 2.364, 16.742], [6.937, 2.142, 21.966], [5.186, 4.63, 23.731], [5.192, 7.071, 23.782], [6.055, 5.994, 19.319], [5.193, 9.879, 23.727], [6.95, 9.72, 18.344], [2.997, 9.029, 17.63], [8.714, 8.239, 20.135], [3.23, 9.63, 19.46], [8.684, 3.598, 15.588], [0.003, 4.319, 19.622], [10.438, 4.67, 21.774], [10.436, 7.393, 21.969], [10.446, 9.921, 21.77], [2.028, 0.799, 19.138], [1.694, 9.876, 23.725], [1.876, 5.838, 15.892], [3.438, 4.671, 21.775], [1.315, 8.901, 16.491], [10.439, 2.145, 21.968], [6.907, 4.15, 19.534], [1.768, 8.441, 20.132], [3.439, 7.391, 21.971], [8.687, 4.63, 23.729], [6.89, 9.968, 14.961], [6.944, 7.389, 21.963], [6.499, 0.401, 19.772], [0.303, 0.977, 17.874], [0.0, 2.936, 18.111], [1.693, 1.818, 23.777], [3.442, 0.672, 23.352], [3.383, 2.39, 19.318], [8.685, 7.074, 23.789], [6.418, 1.978, 15.174], [4.598, 0.734, 19.594], [0.047, 9.411, 18.116], [3.445, 9.916, 21.77], [6.94, 5.923, 23.358], [8.688, 3.26, 22.256], [2.322, 7.646, 15.149], [3.063, 5.732, 17.495], [5.075, 3.409, 20.09], [9.834, 3.031, 13.369], [6.938, 0.674, 23.357], [8.689, 8.51, 22.254], [5.183, 8.638, 20.057], [1.687, 4.626, 23.73], [8.693, 9.882, 23.722], [7.295, 4.197, 17.592], [8.259, 9.184, 16.225], [1.689, 8.507, 22.253], [7.884, 7.635, 17.461], [0.55, 7.079, 17.172], [8.696, 3.478, 20.216], [5.187, 1.823, 23.784], [5.188, 3.262, 22.256], [5.192, 8.508, 22.255], [1.683, 7.068, 23.783], [6.94, 9.919, 21.773], [10.434, 5.922, 23.359], [6.994, 7.763, 19.232], [1.847, 3.402, 20.135], [1.69, 3.26, 22.254], [3.436, 5.921, 23.361], [7.031, 1.98, 18.751], [8.687, 1.822, 23.783], [6.94, 4.667, 21.775], [0.027, 7.514, 19.209], [8.893, 0.768, 16.873], [1.202, 5.963, 19.674], [4.502, 0.544, 14.045], [2.948, 2.018, 15.377], [9.277, 5.829, 18.981], [3.435, 6.008, 19.794], [4.908, 4.656, 12.64], [10.08, 10.451, 13.364], [3.058, 4.464, 15.018], [8.055, 7.491, 14.938], [3.666, 2.774, 17.45], [1.41, 0.558, 16.333], [8.848, 5.756, 16.751], [10.08, 9.226, 15.319], [3.107, 0.681, 12.058], [4.396, 8.299, 14.089], [4.762, 4.663, 16.563]]}, "structure_after_r2SCAN": {"cell_angstrom": [10.5, 10.5, 29.0], "elements": "Si O O O O Si Si O O O Si O Si O O Si Si O Si Si O O O O O O O Si O O Si O O O O O O O Si O Si Si O O Si O Si O O O O Si O O O O Si O O O Si O O Si O O Si O O Si Si Si O Hf Hf O O O O O O O O Hf O Hf O O O O O Hf O Hf O Hf O O O O O Hf Hf O O Hf Hf O O O O O Hf Hf O O O O Hf Hf O O O O Hf Hf O O O O Hf Hf O O Hf Hf O Hf Hf O O O Hf O O O Ca O Ca Pb Pb O O O O Ca O Ca Pb Pb", "tags": "0000010110110111001010101011001011000011011001010110110111100001101001002212221211111122212121211221211122121112221111221221121112222221122122111111111111111111", "positions_angstrom": [[2.89, 8.423, 5.787], [7.888, 6.806, 6.135], [8.286, 2.009, 7.113], [9.665, 8.575, 5.639], [4.387, 8.602, 5.211], [5.991, 0.67, 14.043], [6.776, 9.222, 8.668], [4.366, 3.982, 9.278], [0.001, 5.063, 14.833], [8.072, 8.752, 7.804], [0.777, 2.865, 12.409], [10.184, 5.713, 10.663], [1.938, 3.24, 6.854], [6.763, 10.395, 9.767], [8.353, 5.307, 13.284], [8.935, 5.106, 9.822], [1.843, 8.073, 8.328], [3.144, 2.26, 6.374], [7.361, 6.606, 13.542], [1.388, 6.0, 6.328], [5.879, 6.036, 13.962], [4.971, 0.527, 5.621], [3.513, 8.832, 12.024], [1.742, 9.541, 5.429], [9.157, 3.502, 9.707], [8.966, 5.626, 8.323], [5.085, 6.227, 11.193], [9.338, 4.257, 14.037], [0.643, 9.047, 7.787], [0.4, 2.81, 6.55], [9.752, 2.037, 9.972], [2.182, 4.626, 6.091], [7.216, 7.467, 12.151], [1.264, 4.4, 12.373], [7.006, 9.18, 5.376], [5.868, 2.868, 6.066], [1.496, 6.551, 7.86], [10.315, 5.756, 6.031], [2.041, 8.41, 11.506], [6.47, 7.903, 9.601], [8.16, 8.385, 6.21], [6.988, 0.987, 10.936], [6.678, 0.69, 12.504], [10.125, 0.452, 6.159], [8.85, 5.644, 6.7], [2.954, 2.67, 10.904], [0.329, 9.528, 6.249], [2.065, 8.276, 9.882], [4.987, 1.571, 8.125], [8.576, 1.252, 10.779], [1.51, 6.98, 12.071], [9.874, 1.693, 7.131], [0.476, 2.101, 11.001], [5.962, 2.196, 10.555], [2.157, 7.042, 5.351], [7.529, 5.55, 10.45], [6.518, 6.81, 10.793], [2.327, 5.245, 10.265], [1.12, 9.662, 11.94], [5.635, 9.435, 7.541], [4.702, 1.822, 6.532], [6.578, 3.609, 8.427], [3.113, 8.473, 7.404], [1.159, 5.608, 11.303], [1.587, 1.82, 13.311], [1.97, 3.516, 8.439], [2.844, 3.784, 9.773], [10.328, 1.296, 8.615], [8.047, 4.34, 6.236], [5.418, 2.793, 9.139], [7.188, 3.207, 6.957], [5.518, 9.542, 5.928], [3.172, 2.121, 21.563], [10.172, 0.651, 22.956], [7.582, 2.378, 16.474], [6.668, 2.121, 21.568], [4.917, 4.608, 23.333], [4.923, 7.05, 23.384], [5.803, 5.974, 18.926], [4.924, 9.858, 23.33], [6.745, 9.713, 18.01], [2.829, 9.055, 17.239], [8.471, 8.22, 19.771], [3.004, 9.606, 19.078], [8.537, 3.554, 15.221], [-0.267, 4.287, 19.233], [10.169, 4.649, 21.376], [10.166, 7.372, 21.571], [10.177, 9.9, 21.372], [1.788, 0.768, 18.784], [1.424, 9.855, 23.327], [1.768, 5.843, 15.511], [3.169, 4.65, 21.378], [1.127, 8.869, 16.13], [10.17, 2.124, 21.57], [6.658, 4.137, 19.163], [1.521, 8.416, 19.725], [3.17, 7.37, 21.574], [8.418, 4.608, 23.332], [6.693, 9.909, 14.797], [6.674, 7.368, 21.565], [6.257, 0.403, 19.408], [0.1, 0.935, 17.523], [-0.377, 2.874, 17.723], [1.424, 1.797, 23.38], [3.173, 0.651, 22.955], [3.131, 2.369, 18.984], [8.416, 7.053, 23.391], [6.262, 1.963, 15.006], [4.36, 0.715, 19.188], [-0.239, 9.373, 17.724], [3.176, 9.895, 21.373], [6.67, 5.902, 22.96], [8.418, 3.238, 21.858], [2.172, 7.668, 14.818], [2.891, 5.766, 17.137], [4.822, 3.388, 19.707], [9.772, 3.063, 13.034], [6.669, 0.653, 22.959], [8.42, 8.488, 21.856], [4.911, 8.617, 19.671], [1.418, 4.605, 23.332], [8.424, 9.861, 23.324], [7.147, 4.215, 17.248], [8.143, 9.17, 16.0], [1.419, 8.486, 21.856], [7.701, 7.607, 17.183], [0.377, 7.061, 16.813], [8.436, 3.452, 19.839], [4.918, 1.802, 23.386], [4.919, 3.24, 21.858], [4.923, 8.486, 21.857], [1.414, 7.047, 23.386], [6.67, 9.898, 21.375], [10.165, 5.901, 22.962], [6.742, 7.743, 18.894], [1.555, 3.352, 19.741], [1.421, 3.239, 21.856], [3.167, 5.9, 22.963], [6.8, 1.981, 18.404], [8.418, 1.801, 23.385], [6.671, 4.646, 21.377], [-0.217, 7.483, 18.836], [8.722, 0.714, 16.528], [0.953, 5.919, 19.284], [4.382, 0.534, 13.854], [2.88, 1.944, 15.148], [9.029, 5.809, 18.627], [3.166, 6.016, 19.412], [4.804, 4.561, 12.555], [9.993, 10.538, 13.166], [3.046, 4.578, 14.608], [7.989, 7.465, 14.727], [3.384, 2.828, 17.143], [1.217, 0.536, 15.993], [8.666, 5.761, 16.388], [9.927, 9.211, 14.978], [3.027, 0.687, 11.897], [4.372, 8.271, 14.004], [4.636, 4.691, 16.282]]}, "run_times": ["melt and quench of 2 cells with the learned potential PET-MAD, 64 runs (160 atoms): 2,418 to 5,605 s each on 4 vCPUs (AMD EPYC, Intel Xeon).", "r²SCAN relaxation, 128 runs (160 atoms): 101 to 1,026 s each on 16 vCPUs (AMD EPYC, Intel Xeon).", "HSE06 single point, 4 runs (160 atoms): 413 to 654 s each on 16 vCPUs (AMD EPYC)."]}